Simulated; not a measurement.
{"material": "amorphous Si₆₇Ge₁₈Na₁₅ oxide", "family": "silicate glasses and oxynitrides", "design": {"base": "Si", "second": "Ge", "second_percent": 18, "third": "Na", "third_percent": 15, "fourth": null, "fourth_percent": 0, "nitrogen": 0}, "nominal_atomic_percent": {"Ge": 6.49, "Na": 5.41, "O": 63.96, "Si": 24.14}, "method": "One cell of this glass, which learned potentials quenched from the melt and DFT then relaxed. One cell's values scatter about the glass's. Springs kept the hot anions from pairing. So fast a quench leaves more disorder than a real glass has, and the composition may really crystallise or unmix. VASP then calculated the cells in r²SCAN+rVV10 at one k-point, without spin. A cell counts as relaxed if no force is over 0.15 eV/Å. A learned potential proposes how the ions follow a strain or a field, and directions in which it slides are pinned. That can leave one cell's modulus a fifth too high. The moduli are Voigt's averages, an upper bound. Neighbours are counted within 1.32 times the cation's usual distance to its three nearest anions, and their means are over the cations. The mean bond length averages each kind of bond's median. The formation energy is from the elements' crystals and molecules, whose runs had their own cutoff and k-meshes, with no correction. The electrons' responses are plain r²SCAN's. The spectrum is of independent electrons on a finer mesh, with the empty bands raised by HSE06's shift. Tauc's line is fitted where α is 30,000 to 200,000 per cm, and no gap is given where it ends well below the cells' lowest transitions. The index is at 633 nm, from ε∞ in a finite field, with that spectrum's dispersion.", "check_against_measurements": {"summary": "Against measurements on dense films and bulk glasses of oxides and oxynitrides, this method's mean error, and its root-mean-square error in a change, were: density 1% low and 5% (45 cases); Young's modulus 18% low and 21% (29 cases); index 1% high and 3% (34 cases); dielectric constant κ 3% low and 37% (76 cases); Tauc gap 13% low and 23% (31 cases, and 1 with no value). Over amorphous materials of all sorts, they were 1% high and 2% for 50 bond lengths, and 1% high and 13% for 53 coordination numbers. No formation energy or thermal conductivity was compared.", "properties": {"density": {"bar": "met", "least_change_taken_as_resolved": "12%"}, "Young's modulus": {"bar": "missed, with an error in a change of 21% (23% among films), against a bar of 11% and 64% for predicting no change", "least_change_taken_as_resolved": "26%"}, "refractive index": {"bar": "missed, with an error in a change of 4.1% among films, against a bar of 3.5% and 19% for predicting no change", "least_change_taken_as_resolved": "7%"}, "dielectric constant κ": {"bar": "missed, with an error in a change of 37% (45% among films), against a bar of 15% and 90% for predicting no change", "least_change_taken_as_resolved": "57%"}, "Tauc gap": {"bar": "missed, with an error in a change of 23%, against a bar of 9% and 39% for predicting no change", "least_change_taken_as_resolved": "26%"}, "mean bond length": {"bar": "missed, with an error in a change of 2.7% among films, against a bar of 2% and 22% for predicting no change", "least_change_taken_as_resolved": "4%"}, "mean coordination number": {"bar": "missed, with an error in a change of 13% (15% among films), against a bar of 10% and 69% for predicting no change", "least_change_taken_as_resolved": "17%"}}}, "atoms_in_the_cell": {"Ge": 7, "Na": 4, "O": 64, "Si": 24}, "density_g_per_cm3": 2.469, "youngs_modulus_gpa": 59.948, "mean_coordination": 4.143, "mean_bond_length_angstrom": 1.749, "formation_energy_ev_per_atom": -2.675, "bulk_modulus_gpa": 32.434, "shear_modulus_gpa": 25.147, "failures": [], "structure_from_the_learned_potential": {"cubic_cell_side_angstrom": 11.592, "positions_angstrom": {"Ge": [[11.013, 0.233, 3.746], [4.204, 3.314, 11.331], [11.031, 10.184, 6.655], [5.526, 1.703, 2.058], [3.621, 0.398, 4.455], [1.48, 7.608, 2.898], [7.92, 10.597, 6.359]], "Na": [[3.36, 9.056, 0.096], [6.785, 9.819, 9.311], [2.817, 5.775, 9.755], [9.36, 9.368, 10.606]], "O": [[4.044, 3.572, 4.983], [9.697, 11.303, 2.738], [0.141, 6.151, 6.101], [7.347, 0.252, 7.464], [4.167, 5.228, 2.912], [11.398, 7.367, 3.243], [0.482, 6.992, 8.633], [9.347, 9.798, 6.937], [8.675, 3.339, 4.503], [8.833, 5.894, 10.919], [6.709, 2.307, 5.844], [6.854, 2.053, 3.158], [1.538, 4.062, 5.069], [11.448, 11.313, 7.947], [4.211, 1.302, 3.134], [5.672, 9.33, 0.596], [2.636, 3.233, 7.222], [5.693, 0.443, 0.859], [8.676, 8.948, 3.52], [4.754, 11.29, 5.578], [7.693, 10.678, 11.185], [6.785, 7.544, 2.25], [6.371, 6.834, 11.286], [10.995, 7.489, 10.957], [7.455, 2.783, 8.39], [10.736, 3.757, 6.146], [1.3, 0.303, 10.327], [7.896, 7.905, 9.423], [3.222, 3.528, 9.736], [10.602, 5.686, 1.318], [2.449, 7.024, 6.892], [11.081, 4.852, 3.828], [2.336, 10.768, 8.232], [2.495, 1.47, 5.271], [5.111, 3.767, 7.953], [0.733, 0.178, 2.615], [2.593, 11.094, 0.966], [7.179, 10.637, 2.3], [8.113, 11.227, 4.757], [0.397, 8.739, 6.69], [2.114, 7.698, 10.565], [4.456, 6.178, 5.324], [1.512, 9.139, 2.072], [6.941, 5.305, 9.205], [3.122, 1.897, 0.082], [9.171, 1.779, 6.58], [9.128, 7.862, 1.094], [0.342, 9.496, 9.689], [6.305, 4.462, 4.296], [11.357, 10.716, 5.042], [4.159, 8.728, 5.973], [4.03, 1.32, 8.318], [5.102, 3.174, 1.297], [2.021, 6.324, 1.866], [2.834, 10.63, 3.696], [2.441, 7.621, 4.334], [6.602, 9.466, 6.357], [3.563, 4.932, 0.248], [4.358, 7.259, 1.27], [10.818, 1.802, 4.425], [4.852, 10.359, 8.025], [3.812, 11.232, 10.316], [5.756, 3.226, 10.416], [8.981, 6.388, 3.259]], "Si": [[0.105, 4.745, 5.32], [9.903, 6.672, 0.228], [4.748, 4.891, 4.367], [3.761, 2.943, 8.342], [6.648, 10.704, 0.747], [9.836, 2.652, 5.392], [8.362, 7.699, 2.542], [8.395, 10.531, 3.313], [10.526, 6.027, 2.906], [6.352, 3.814, 9.034], [1.902, 10.684, 2.373], [3.393, 7.363, 5.605], [2.689, 0.441, 11.237], [7.626, 1.832, 7.106], [7.085, 3.041, 4.425], [0.835, 7.235, 7.08], [5.057, 9.952, 6.442], [3.557, 5.861, 1.566], [0.948, 10.878, 9.083], [3.772, 11.368, 8.692], [7.53, 6.55, 10.116], [0.672, 7.898, 10.01], [5.872, 7.736, 0.92], [2.665, 3.058, 5.619]]}}, "structure_relaxed_by_dft": {"cubic_cell_side_angstrom": 11.562, "positions_angstrom": {"Ge": [[10.996, 0.232, 3.723], [4.202, 3.315, 11.306], [11.019, 10.162, 6.632], [5.511, 1.707, 2.049], [3.611, 0.391, 4.433], [1.456, 7.59, 2.907], [7.909, 10.57, 6.33]], "Na": [[3.346, 9.035, 0.086], [6.759, 9.801, 9.271], [2.719, 5.713, 9.727], [9.342, 9.368, 10.556]], "O": [[4.039, 3.539, 4.96], [9.682, 11.268, 2.711], [0.133, 6.138, 6.09], [7.323, 0.234, 7.46], [4.142, 5.215, 2.903], [11.343, 7.354, 3.267], [0.468, 6.97, 8.626], [9.335, 9.772, 6.917], [8.659, 3.321, 4.509], [8.807, 5.888, 10.901], [6.688, 2.293, 5.842], [6.837, 2.022, 3.162], [1.536, 4.055, 5.051], [11.428, 11.31, 7.915], [4.177, 1.3, 3.102], [5.645, 9.312, 0.587], [2.632, 3.215, 7.201], [5.658, 0.452, 0.84], [8.636, 8.936, 3.535], [4.759, 11.26, 5.552], [7.658, 10.668, 11.13], [6.739, 7.539, 2.267], [6.352, 6.816, 11.265], [10.946, 7.512, 10.938], [7.447, 2.775, 8.377], [10.717, 3.734, 6.152], [1.321, 0.319, 10.292], [7.886, 7.908, 9.409], [3.221, 3.5, 9.709], [10.573, 5.689, 1.325], [2.445, 6.98, 6.891], [11.039, 4.831, 3.827], [2.347, 10.757, 8.189], [2.473, 1.451, 5.251], [5.108, 3.778, 7.924], [0.755, 0.187, 2.603], [2.604, 11.047, 0.954], [7.154, 10.62, 2.282], [8.1, 11.232, 4.736], [0.426, 8.723, 6.683], [2.102, 7.655, 10.567], [4.448, 6.148, 5.317], [1.484, 9.11, 2.059], [6.931, 5.31, 9.174], [3.136, 1.893, 0.102], [9.153, 1.739, 6.569], [9.082, 7.853, 1.111], [0.369, 9.48, 9.645], [6.295, 4.444, 4.272], [11.346, 10.669, 5.008], [4.147, 8.695, 5.968], [4.069, 1.319, 8.28], [5.114, 3.191, 1.297], [1.984, 6.3, 1.873], [2.847, 10.574, 3.678], [2.425, 7.602, 4.338], [6.599, 9.425, 6.307], [3.529, 4.921, 0.246], [4.32, 7.25, 1.268], [10.806, 1.794, 4.418], [4.859, 10.32, 7.998], [3.824, 11.201, 10.283], [5.752, 3.225, 10.387], [8.931, 6.361, 3.265]], "Si": [[0.102, 4.728, 5.315], [9.87, 6.676, 0.24], [4.736, 4.866, 4.351], [3.768, 2.935, 8.31], [6.616, 10.688, 0.729], [9.82, 2.629, 5.393], [8.317, 7.684, 2.562], [8.37, 10.519, 3.295], [10.48, 6.011, 2.917], [6.348, 3.817, 9.007], [1.908, 10.647, 2.359], [3.384, 7.331, 5.603], [2.705, 0.441, 11.21], [7.608, 1.812, 7.099], [7.069, 3.021, 4.42], [0.833, 7.212, 7.072], [5.056, 9.918, 6.412], [3.521, 5.849, 1.563], [0.96, 10.872, 9.046], [3.787, 11.342, 8.659], [7.511, 6.547, 10.094], [0.668, 7.885, 9.994], [5.839, 7.72, 0.925], [2.654, 3.038, 5.596]]}}, "run_times": ["melt and quench on the learned potential PET-MAD-S 1.6 (with VASP's single points, to correct its pressure), 6 runs (99 to 102 atoms): 3,555 to 7,208 s each on 4 vCPUs (AMD EPYC, Intel Xeon).", "r²SCAN+rVV10 relaxation in VASP, 6 runs (99 to 102 atoms): 641 to 2,134 s each on 16 vCPUs (AMD EPYC, Intel Xeon).", "r²SCAN response to a field in VASP, 4 runs (99 to 102 atoms): 1,425 to 2,596 s each on 16 vCPUs (AMD EPYC, Intel Xeon).", "r²SCAN response to a field in VASP (again, by damped steps, as the Born charges had missed their sum rule), 3 runs (99 to 102 atoms): 1,392 to 3,235 s each on 16 vCPUs (AMD EPYC, Intel Xeon).", "r²SCAN+rVV10 force constants in VASP, 4 runs (99 to 102 atoms): 775 to 1,438 s each on 16 vCPUs (AMD EPYC, Intel Xeon).", "r²SCAN+rVV10 elastic constants in VASP, 6 runs (99 to 102 atoms): 1,788 to 3,564 s each on 16 vCPUs (AMD EPYC, Intel Xeon).", "HSE06 levels in VASP, 4 runs (99 to 102 atoms): 203 to 271 s each on 16 vCPUs (AMD EPYC).", "r²SCAN optical spectrum in VASP, 4 runs (99 to 102 atoms): 557 to 1,268 s each on 16 vCPUs (AMD EPYC)."]}